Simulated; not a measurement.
{"formula": "LaSc4Mg5", "space_group": "P4/mmm", "property": "magnetic ground state among collinear orders", "method": {"name": "r²SCAN", "program": "dft", "known_error": "On metals with no moment on V to Ni or in an f shell in our tests, it told rightly whether a magnet has a net moment or is an antiferromagnet in 4 of 7, gave moments to 7 of 18 that have no magnetic order, and made weak magnets' moments several times too large. Its competing phases and elements may have used any of our builds. Put on one zero, their energies agreed within 0.13 meV per atom in nine of ten, but about one magnetic run in fifty ended in another state."}, "notes": ["The moments are spins alone, and a site's is that within a sphere whose radius is about 0.4 of its atom's shortest bond.", "A label such as Sc1 counts that element's sites, in the structure's order."], "caution": "Some of these results are doubtful; see the notes after them.", "structure": {"cell": {"a": 3.6, "c": 19.179}, "sites": [["La", "1a", 0, 0, 0], ["Sc", "2g", 0, 0, 0.219], ["Sc", "2g", 0, 0, 0.406], ["Mg", "1d", 0.5, 0.5, 0.5], ["Mg", "2h", 0.5, 0.5, 0.1237], ["Mg", "2h", 0.5, 0.5, 0.3118]], "relaxed_in": "r²SCAN", "starting_structure": "a calculated one from the Alexandria database"}, "values": {"magnetic_order": "ferrimagnetic", "kind_of_order_is_decided_in_this_method": false, "net_moment_μB_per_formula_unit": 0.03, "magnetisation_T": 0.001, "site_moments_μB": {"La": [-0.13, -0.17], "Sc1": [0.26, 0.12], "Sc2": [0.08, -0.29]}, "spin_polarisation_at_fermi_level_percent": -4, "list_of_orders": [{"order": "spins opposed in all of the Sc1–Sc2 pairs at 5.08 Å (0.1 μB on La)", "energy_meV_per_magnetic_atom": -1.8}, {"order": "spins opposed in all of the Sc1–Sc2 pairs at 3.59 Å, none of the La–La pairs at 3.60 Å, all of the La–Sc1 pairs at 4.20 Å, all of the Sc1–Sc2 pairs at 5.08 Å, all of the La–Sc1 pairs at 5.53 Å and none of the Sc1–Sc2 pairs at 7.19 Å (0.1 μB on La)", "energy_meV_per_magnetic_atom": -1.8}, {"order": "spins opposed in none of the La–La pairs at 3.60 Å, all of the Sc1–Sc2 pairs at 5.08 Å, all of the La–Sc1 pairs at 5.53 Å and all of the Sc1–Sc2 pairs at 7.19 Å", "energy_meV_per_magnetic_atom": -0.9}, {"order": "spins opposed in none of the La–La pairs at 3.60 Å, all of the La–Sc1 pairs at 4.20 Å and all at 5.53 Å", "energy_meV_per_magnetic_atom": 0}]}, "ground_state": {"method": "r²SCAN", "program": "dft", "energy_above_hull_meV_per_atom": 30}, "notes_on_the_results": {"notes": ["Another order lies about as low in the rougher runs, and the net moment is small, so the kind of order isn't decided.", "By their coarse meshes of k-points, the list's energies can be several meV off.", "The polarisation is averaged over about 0.1 eV, and is negative since it favours the minority spin.", "Spins are parallel out to 3.60 Å, and opposed in all of the Sc1–Sc2 pairs at 5.08 Å and in none of the Sc2–Sc2 pairs at 5.10 Å. DFT often gives a metal weak moments that the real one lacks, so this one's may not be real.", "This is the lowest state found from 14 collinear starts. The list's distances and energies, per magnetic atom, are from rougher runs with fewer k-points, on the structure relaxed from parallel spins. The order that ends lowest has none of La–La at 3.60 Å, all of Sc1–Sc2 at 5.08 Å and all of La–Sc1 at 5.53 Å opposed. With the full k-points, and relaxed only where that promised a gain, this state lies 1.3 meV per magnetic atom below the state that parallel spins led to. Relaxing this order promised next to no gain, so its structure is the one to which the parallel start relaxed. Some spins of a parallel start turned over by themselves, so there is no relaxed parallel state to compare with. The list leaves out further states, from +1.7 up. The atoms that count as magnetic here are half of the La and half of the Sc."]}}